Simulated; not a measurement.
{"material": "amorphous P₁₁Si₇Se₈₂", "family": "infrared chalcogenide glasses", "design": {"base": "Se", "second": "P", "second_percent": 11, "third": "Si", "third_percent": 7, "fourth": null, "fourth_percent": 0}, "nominal_atomic_percent": {"P": 11.0, "Se": 82.0, "Si": 7.0}, "method": "One cell of this glass, which learned potentials quenched from the melt and DFT then relaxed. One cell's values scatter about the glass's. The melts were cooled under a load, which was chosen to bring six trial glasses near their measured densities. So fast a quench leaves more disorder than a real glass has, and the composition may really crystallise or unmix. VASP then calculated the cells in r²SCAN+rVV10 at one k-point, without spin. A cell counts as relaxed if no force is over 0.15 eV/Å. A learned potential proposes how the ions follow a strain or a field, and directions in which it slides are pinned. That can leave one cell's modulus a fifth too high. The moduli are Voigt's averages, an upper bound. Neighbours are counted within 0.4 Å of the sum of their covalent radii but not across four-membered rings, and their means are over the atoms. The mean bond length averages each kind of bond's median. The formation energy is from the elements' crystals and molecules, whose runs had their own cutoff and k-meshes, with no correction. The electrons' responses are plain r²SCAN's. The spectrum is of independent electrons on a finer mesh, with the empty bands raised by HSE06's shift. Tauc's line is fitted where α is 100,000 to 400,000 per cm. The index is at 1550 nm, from that spectrum alone. The index leaves out the defects' absorption, below the Tauc gap or under 0.25 eV in r²SCAN. A nearly gapless cell's index can be a fifth from the others'.", "check_against_measurements": {"summary": "Against measurements on chalcogenide films and glasses, this method's mean error, and its root-mean-square error in a change, were: density 3% low and 4% (32 cases, and 1 with no value); Young's modulus 14% low and 20% (32 cases); index 7% high and 11% (18 cases); dielectric constant κ 4% high and 24% (8 cases, and 2 with no value); Tauc gap 22% low and 29% (27 cases). Over amorphous materials of all sorts, they were 1% high and 2% for 50 bond lengths, and 1% high and 13% for 53 coordination numbers. Between like materials the Tauc gap did no better than predicting no change. There were too few cases to judge dielectric constant κ. No formation energy or thermal conductivity was compared.", "properties": {"density": {"bar": "met", "least_change_taken_as_resolved": "10%"}, "Young's modulus": {"bar": "missed, with an error in a change of 20%, against a bar of 13% and 44% for predicting no change", "least_change_taken_as_resolved": "22%"}, "refractive index": {"bar": "missed, with an error in a change of 11%, against a bar of 3.5% and 22% for predicting no change", "least_change_taken_as_resolved": "13%"}, "mean bond length": {"bar": "missed, with an error in a change of 2.7% among films, against a bar of 2% and 22% for predicting no change", "least_change_taken_as_resolved": "4%"}, "mean coordination number": {"bar": "missed, with an error in a change of 13% (15% among films), against a bar of 10% and 69% for predicting no change", "least_change_taken_as_resolved": "17%"}}, "failed": {"Tauc gap, between like materials": "an error in a change of 29%, against a bar of 9% and 24% for predicting no change"}}, "atoms_in_the_cell": {"P": 12, "Se": 85, "Si": 7}, "density_g_per_cm3": 3.959, "youngs_modulus_gpa": 14.87, "mean_coordination": 2.269, "mean_bond_length_angstrom": 2.321, "formation_energy_ev_per_atom": -0.027, "static_dielectric_constant": 8.748, "refractive_index": 2.625, "tauc_gap_ev": 1.43, "bulk_modulus_gpa": 12.405, "shear_modulus_gpa": 5.718, "electronic_dielectric_constant": 6.908, "hse06_gap_between_levels_at_gamma_ev": 1.368, "failures": [], "structure_from_the_learned_potential": {"cubic_cell_side_angstrom": 14.537, "positions_angstrom": {"P": [[6.027, 3.596, 9.085], [10.859, 0.508, 9.57], [0.972, 5.06, 10.305], [6.662, 12.503, 3.002], [7.925, 13.134, 13.99], [5.875, 13.507, 11.238], [2.253, 9.723, 3.094], [9.91, 8.048, 0.151], [5.341, 7.566, 3.415], [10.401, 9.494, 1.777], [10.884, 14.397, 0.467], [1.38, 7.878, 11.832]], "Se": [[8.15, 7.279, 10.032], [4.65, 2.711, 0.865], [10.802, 0.458, 6.354], [13.018, 6.947, 0.873], [7.397, 11.596, 1.045], [5.918, 14.035, 13.488], [1.406, 4.221, 0.316], [14.417, 4.198, 8.433], [9.394, 5.277, 13.081], [11.793, 8.176, 2.949], [8.489, 8.927, 13.229], [13.038, 9.494, 8.033], [3.89, 2.502, 4.276], [3.659, 11.142, 1.972], [11.537, 13.909, 12.925], [12.273, 7.853, 6.481], [0.87, 12.98, 2.895], [11.38, 5.033, 4.005], [7.03, 2.718, 7.458], [11.689, 10.567, 0.21], [11.793, 1.779, 1.164], [4.323, 11.44, 7.637], [6.703, 4.738, 5.091], [6.346, 11.254, 11.057], [6.811, 8.259, 5.065], [3.968, 13.764, 7.85], [14.513, 3.599, 11.786], [9.571, 2.068, 5.282], [5.702, 1.021, 4.421], [13.389, 12.75, 6.159], [4.397, 2.219, 9.821], [10.567, 8.802, 5.237], [4.411, 9.752, 13.103], [7.528, 13.441, 8.018], [0.686, 10.079, 7.478], [0.147, 10.766, 2.891], [12.334, 14.21, 4.654], [3.639, 13.641, 11.106], [9.214, 11.728, 5.015], [10.501, 7.661, 10.075], [0.597, 13.736, 12.197], [2.376, 13.018, 4.722], [3.39, 4.631, 1.496], [5.39, 14.287, 2.389], [1.03, 2.138, 1.548], [2.212, 8.164, 1.38], [0.325, 12.042, 10.57], [2.576, 13.08, 13.209], [14.265, 7.031, 10.568], [0.309, 1.457, 5.346], [0.442, 5.98, 3.419], [8.348, 6.473, 5.34], [3.412, 4.705, 7.519], [11.59, 12.698, 1.668], [2.445, 2.258, 6.112], [10.61, 4.103, 5.977], [7.457, 3.565, 10.843], [13.996, 1.2, 0.21], [2.899, 8.975, 10.457], [5.143, 5.668, 8.904], [2.152, 8.414, 8.307], [3.482, 5.972, 5.546], [9.712, 11.772, 10.727], [11.957, 7.972, 13.651], [0.442, 9.435, 13.186], [2.347, 6.409, 13.041], [5.428, 11.508, 5.518], [9.14, 6.049, 0.783], [8.733, 0.479, 0.542], [11.31, 5.928, 8.792], [6.67, 3.414, 14.439], [6.044, 8.292, 1.381], [8.425, 13.656, 3.9], [13.57, 4.146, 3.752], [10.057, 0.79, 11.673], [1.639, 13.947, 8.25], [7.953, 9.942, 7.897], [3.846, 3.312, 11.848], [5.713, 6.474, 12.555], [1.299, 6.888, 5.427], [11.227, 12.753, 9.258], [6.174, 5.499, 2.925], [13.515, 10.485, 11.666], [13.111, 0.87, 9.72], [11.014, 3.921, 10.15]], "Si": [[13.157, 3.146, 10.01], [7.87, 11.649, 9.398], [0.826, 13.925, 6.116], [7.507, 11.694, 6.521], [5.906, 4.176, 12.42], [7.916, 6.871, 12.241], [4.097, 9.308, 0.663]]}}, "structure_relaxed_by_dft": {"cubic_cell_side_angstrom": 14.508, "positions_angstrom": {"P": [[5.892, 3.502, 9.118], [10.848, 0.53, 9.6], [0.917, 5.111, 10.25], [6.61, 12.433, 2.892], [7.946, 13.14, 13.897], [5.931, 13.445, 11.17], [2.275, 9.809, 2.986], [10.056, 7.949, 0.101], [5.333, 7.655, 3.486], [10.294, 9.383, 1.778], [10.848, 14.375, 0.55], [1.442, 7.948, 11.676]], "Se": [[8.092, 7.185, 10.031], [4.668, 2.733, 0.963], [10.547, 0.328, 6.271], [13.197, 7.168, 0.958], [7.416, 11.566, 0.925], [5.921, 14.024, 13.4], [1.45, 4.187, 0.261], [14.317, 4.282, 8.325], [9.399, 5.168, 13.07], [11.725, 8.163, 2.986], [8.586, 8.816, 13.17], [13.135, 9.64, 7.951], [3.925, 2.503, 4.254], [3.652, 11.201, 1.794], [11.553, 13.84, 13.01], [12.315, 7.91, 6.521], [0.912, 13.004, 2.838], [11.209, 5.108, 4.217], [6.796, 2.594, 7.454], [11.555, 10.695, 0.343], [11.741, 1.685, 1.435], [4.302, 11.439, 7.596], [6.534, 4.691, 5.101], [6.402, 11.189, 11.019], [6.707, 8.185, 5.26], [3.987, 13.787, 7.754], [14.242, 3.799, 11.724], [9.434, 2.041, 5.219], [5.687, 0.961, 4.371], [13.345, 12.741, 6.096], [4.323, 2.117, 9.927], [10.525, 8.773, 5.329], [4.495, 9.566, 13.02], [7.571, 13.349, 7.93], [0.807, 10.162, 7.293], [0.172, 10.789, 2.608], [12.284, 14.289, 4.686], [3.684, 13.49, 11.036], [9.19, 11.608, 4.884], [10.436, 7.652, 10.084], [0.695, 13.776, 12.237], [2.374, 12.968, 4.703], [3.395, 4.702, 1.465], [5.379, 14.27, 2.284], [1.063, 2.154, 1.584], [2.33, 8.103, 1.418], [0.298, 12.093, 10.613], [2.672, 13.021, 13.196], [14.324, 7.168, 10.322], [0.329, 1.491, 5.337], [0.342, 5.863, 3.452], [8.2, 6.357, 5.492], [3.217, 4.887, 7.702], [11.637, 12.642, 1.771], [2.474, 2.252, 6.085], [10.469, 3.995, 6.114], [7.399, 3.468, 10.823], [13.986, 1.085, 0.395], [2.959, 9.124, 10.347], [5.01, 5.64, 9.023], [2.272, 8.518, 8.191], [3.41, 6.009, 5.588], [9.765, 11.793, 10.684], [12.005, 7.787, 13.552], [0.534, 9.419, 13.141], [2.323, 6.293, 12.694], [5.421, 11.373, 5.514], [9.232, 5.967, 0.785], [8.697, 0.48, 0.551], [11.284, 6.011, 8.702], [6.71, 3.378, 0.013], [6.148, 8.403, 1.491], [8.35, 13.571, 3.85], [13.354, 4.11, 3.843], [10.097, 0.746, 11.714], [1.679, 13.96, 8.217], [8.021, 9.852, 7.891], [3.85, 3.156, 12.008], [5.701, 6.377, 12.615], [1.242, 6.907, 5.383], [11.278, 12.771, 9.204], [6.12, 5.576, 2.948], [13.5, 10.498, 11.722], [13.078, 0.97, 9.616], [10.833, 3.911, 9.886]], "Si": [[13.018, 3.253, 9.877], [7.927, 11.589, 9.358], [0.828, 13.913, 6.088], [7.537, 11.566, 6.469], [5.923, 4.074, 12.467], [7.91, 6.765, 12.254], [4.176, 9.283, 0.635]]}}, "run_times": ["melt and quench on a learned NEP in LAMMPS, and an anneal on PET-MAD-S 1.6, 6 runs (97 to 104 atoms): 789 to 970 s each on 4 vCPUs (AMD EPYC, Intel Xeon).", "r²SCAN+rVV10 relaxation in VASP, 6 runs (97 to 104 atoms): 658 to 3,155 s each on 16 vCPUs (AMD EPYC, Intel Xeon).", "r²SCAN response to a field in VASP, 4 runs (97 to 104 atoms): 1,077 to 1,820 s each on 16 vCPUs (AMD EPYC, Intel Xeon).", "r²SCAN+rVV10 force constants in VASP, 4 runs (97 to 104 atoms): 521 to 812 s each on 16 vCPUs (AMD EPYC, Intel Xeon).", "r²SCAN+rVV10 elastic constants in VASP, 6 runs (97 to 104 atoms): 768 to 1,365 s each on 16 vCPUs (AMD EPYC, Intel Xeon).", "HSE06 levels in VASP, 4 runs (97 to 104 atoms): 197 to 277 s each on 16 vCPUs (AMD EPYC, Intel Xeon).", "r²SCAN optical spectrum in VASP, 4 runs (97 to 104 atoms): 399 to 633 s each on 16 vCPUs (AMD EPYC, Intel Xeon)."]}